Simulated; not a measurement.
{"title": "Diffusion of Ta through Mo₂C, by Mo vacancies", "series": ["Guests in Mo₂C, on the Mo site", "Ta in conducting carbides, on a metal's site"], "method": "Plane-wave PAW DFT in our DFT code, in a neutral periodic cell of the ideal crystal, of fixed size, at 0 K, with no zero-point energy or spin–orbit coupling. The learned potential PET-OMat-S 1.0 proposed starting structures, and gives none of the values. r²SCAN relaxed them with quicker settings: a 2×2×2 k-mesh, a smearing of 0.2 eV, coarser grids, larger cores for a host's late metals, and plane waves that fade out around 390 eV. r²SCAN's energies are single points at those structures, on a 6×6×5 mesh (interpolated from a coarser one) with that cutoff at 450 eV and a search for lower electronic and magnetic states, and are extrapolated from a smearing of 0.1 eV to none. PBEsol, RPBE and optB86b-vdW gave single points on the coarse mesh, with spin only where r²SCAN has moments and with those structures stretched to each one's own lattice, and take r²SCAN's correction for the mesh. Tantalum has 13 valence electrons.", "search": "The potential found 51 forms and tried 152 paths between them. r²SCAN then made 28 relaxations, screened the saddles that could matter by single points, and made 21 climbing-image elastic bands, from bent starts. No saddle's vibrations were calculated. The search allows one vacancy, within 5.6 Å of the guest, and at most one host atom on a wrong site, so it leaves out clusters of vacancies. This is diffusion through the perfect lattice, while in a real film grain boundaries are often much faster.", "definitions": "The migration barrier is the highest saddle of the lowest path found on which the guest can travel without end, over the defect's lowest form. The pair has to travel as a whole, so the vacancy must also get round the guest, or leave it and come back. A binding energy is positive where the two attract. The activation energies are the highest saddle over the lone guest on its site, with and without the cost of making the vacancy, and hold at low temperature while few guests are paired. But where a vacancy costs less than the binding energy, most guests on these sites are paired in equilibrium, so the one with equilibrium vacancies counts from the pair, and equals the migration barrier. Clusters aren't allowed for. A guest that prefers another sort of site has to pay that difference too. A removed host atom goes to a reservoir at either of two limits. Each is where the host meets that pure element (body-centred cubic Mo; diamond) or, if that comes first, where the other element's vacancies cost nothing. Each method has its own limits, which are named as in r²SCAN. These are outer bounds, which ignore antisites, the host's other compounds and any that the guest would form. A relaxation volume is by how much the defect would swell the crystal at a fixed shape (which the bulk modulus also assumes), and directions are on the conventional cell's three axes.", "known_errors": "Against measurements, the main method's activation energies with equilibrium vacancies, taken at a pure element's chemical potential or midway between the two and not at these records' narrower limits, were 51% off on average (2.25 eV, and at worst 101% too high, for Mo in MoSi₂) for 10 cases in TiC, ZrC, NbC, NiAl, MoSi₂, TiSi₂, CoSi₂ and TiN, and 9 were too high. That misses our mark for the values. The other functionals erred alike. The cell's size and the search's limits explain a part. The rest, which wasn't tested, is probably that real samples are off stoichiometry, and diffuse by clusters of defects or along boundaries. So diffusion in a real film may be many decades faster. The barrier wasn't checked apart from the other terms. In tests, a final mesh 1.6 times as dense moved 9 barriers by 0.01 eV on average (0.4% of their size, and 0.03 eV at most), and 21 vacancies' formation energies by 0.03 eV on average (1.4% of their size, and 0.13 eV at most). Cells of twice the size moved 14 barriers by 0.09 eV on average (3.0% of their size, and 0.39 eV at most), and 12 vacancies' formation energies by 0.07 eV on average (2.3% of their size, and 0.29 eV at most). VASP in our DFT code's place moved 7 barriers by 0.01 eV on average (0.3% of their size, and 0.02 eV at most), and 4 vacancies' formation energies by 0.01 eV on average (0.3% of their size, and 0.02 eV at most). The search can miss a lower path or form. Of 53 routes that a test searched again, twice as hard and with other potentials, 4 ended with a saddle or a resting form over 0.1 eV lower, and 2 with one that much higher, by up to 23% of the barrier. Binding energies are less sure in proportion. The denser mesh moved 7 of them by 0.03 eV on average (9% of their size, and 0.06 eV at most), and the larger cells moved 10 by 0.04 eV (10%, and 0.14 eV at most).", "host": {"name": "Mo₂C", "structure": "anti-α-PbO₂ type", "space_group": "Pbcn (60)", "r²SCAN lattice constants, Å": [4.725, 6.052, 5.209], "r²SCAN bulk modulus, GPa": 308, "supercell": "144 sites, at least 12.05 Å from their images", "formation energy, eV per atom": {"r²SCAN": -0.17, "PBEsol": -0.2, "RPBE": -0.18, "optB86b-vdW": -0.19}, "r²SCAN mean Bader charges, e": {"Mo": 0.8, "C": -1.61}, "r²SCAN chemical potentials, in eV from the pure elements'": {"Mo-rich": {"Mo": 0.0, "C": -0.51}, "C-rich": {"Mo": -0.25, "C": 0.0}}}, "values": {"migration barrier, eV": {"r²SCAN": 2.59, "PBEsol": 2.76, "RPBE": 2.6, "optB86b-vdW": 2.61}, "vacancy's formation energy, eV": {"against pure Mo": {"r²SCAN": 2.52, "PBEsol": 2.93, "RPBE": 2.46, "optB86b-vdW": 2.77}, "Mo-rich": {"r²SCAN": 2.52, "PBEsol": 2.93, "RPBE": 2.46, "optB86b-vdW": 2.77}, "C-rich": {"r²SCAN": 2.27, "PBEsol": 2.63, "RPBE": 2.19, "optB86b-vdW": 2.49}}, "activation energy with equilibrium vacancies, eV": {"Mo-rich": {"r²SCAN": 5.09, "PBEsol": 5.67, "RPBE": 5.04, "optB86b-vdW": 5.36}, "C-rich": {"r²SCAN": 4.83, "PBEsol": 5.36, "RPBE": 4.76, "optB86b-vdW": 5.08}}, "binding energy of the lowest pair, eV": {"r²SCAN": 0.03, "PBEsol": 0.02, "RPBE": 0.02, "optB86b-vdW": 0.02}, "activation energy at a fixed concentration of vacancies, eV": {"r²SCAN": 2.56, "PBEsol": 2.74, "RPBE": 2.58, "optB86b-vdW": 2.58}, "r²SCAN binding energy of a pair 5.21 Å apart, partly with the quicker settings, eV": 0.0, "the path's highest hop that moves the guest": {"in which": "the guest moves 2.86 Å", "its top over the lowest pair, eV": {"r²SCAN": 2.38, "PBEsol": 2.48, "RPBE": 2.37, "optB86b-vdW": 2.38}}, "directions": "That barrier is for travel along [1 0 0] or any equivalent. A vacancy that goes further than 5.6 Å from the guest wasn't tried, and might open more directions at that barrier.", "migration barrier in all three dimensions (an upper bound), eV": {"r²SCAN": 2.74, "PBEsol": 2.88, "RPBE": 2.76, "optB86b-vdW": 2.75}, "agreement": "r²SCAN, PBEsol, RPBE and optB86b-vdW put the migration barrier from 2.59 to 2.76 eV, a spread of 7% of r²SCAN's value."}, "rates": {"about": "Each is log₁₀ of a rate in s⁻¹, as ν exp(−E/kT) with that functional's energy. ν is 4 THz, the frequency in a sine-shaped well of the limiting hop's r²SCAN height, length and mass. That leaves out the entropy and the number of equivalent hops, which can add two or more decades, and an error of 0.1 eV is 0.75 decades at 400 °C.", "one pair's passages over the highest saddle": {"100 °C": {"r²SCAN": -22.4, "PBEsol": -24.7, "RPBE": -22.5, "optB86b-vdW": -22.6}, "400 °C": {"r²SCAN": -6.8, "PBEsol": -8.1, "RPBE": -6.9, "optB86b-vdW": -6.9}, "800 °C": {"r²SCAN": 0.4, "PBEsol": -0.4, "RPBE": 0.4, "optB86b-vdW": 0.4}}}, "the lowest form, in r²SCAN": {"form": "The guest is on a site of Mo, 0.03 Å from its centre. Empty site: Mo (5.6 Å from the guest).", "guest's nearest atoms' distances, Å": {"C": [2.13, 2.14, 2.16]}, "guest's Bader charge, e": 1.35, "guest's Bader volume, Å³": 13.3, "guest's moment, μB": 0.0, "relaxation volume, Å³": -2.4, "atoms around the guest (x y z from it, Å)": "C -1.24 0.00 1.73; C -1.24 1.50 -0.90; C 1.16 -1.56 -0.93; Mo 2.30 1.48 0.83; Mo 2.35 -1.57 0.80; Mo 2.31 -0.01 -1.85; Mo -2.44 1.49 0.83; Mo -2.41 -1.54 0.82; Mo -0.03 1.49 2.61; Mo -0.03 1.48 -2.63; Mo -2.44 0.01 -1.78; Mo -0.07 3.04 0.00; Mo -0.09 -1.57 2.61; Mo -0.08 -1.56 -2.62; Mo -0.05 -3.05 -0.02"}, "the highest saddle, in r²SCAN": {"on a hop in which": "an atom of Mo moves 2.82 Å", "that atom's nearest atoms' distances, Å": {"C": [2.07, 2.31, 2.35], "Mo": [2.5, 2.52]}, "guest's nearest atoms' distances, Å": {"C": [2.11, 2.13, 2.18]}, "guest's Bader charge, e": 1.39, "guest's Bader volume, Å³": 13.8, "guest's moment, μB": 0.0, "relaxation volume, Å³": -0.7, "atoms around the guest (x y z from it, Å)": "C -1.23 -0.05 1.71; C -1.23 1.47 -0.92; C 1.21 -1.54 -0.96; Mo 2.28 1.45 0.81; Mo -2.40 1.51 0.81; Mo 2.32 0.02 -1.83; Mo -1.23 -2.12 1.71; Mo 2.39 -1.62 0.79; Mo -0.03 1.50 2.59; Mo -0.06 3.03 -0.04; Mo -0.03 1.49 -2.65; Mo -0.03 -1.54 -2.66; Mo -2.47 0.03 -1.84; Mo 0.07 -3.12 -0.20"}, "path": {"about": "Energies here are r²SCAN's with the quicker settings, over form A, which is the lowest with the final ones. These hops can be repeated without end, and each round advances the guest by 2.36 Å along [1 0 0] on average.", "forms": {"A": {"energy, eV": 0.0, "form": "The guest is on a site of Mo, 0.03 Å from its centre. Empty site: Mo (5.6 Å from the guest)."}, "B": {"energy, eV": 0.01, "form": "The guest is on a site of Mo, 0.04 Å from its centre. Empty site: Mo (5.5 Å from the guest)."}, "C": {"energy, eV": 0.05, "form": "The guest is on a site of Mo, 0.06 Å from its centre. Empty site: Mo (2.9 Å from the guest)."}, "D": {"energy, eV": 0.08, "form": "The guest is on a site of Mo, 0.05 Å from its centre. Empty site: Mo (2.9 Å from the guest)."}, "E": {"energy, eV": 0.06, "form": "The guest is on a site of Mo, 0.03 Å from its centre. Empty site: Mo (3.0 Å from the guest)."}, "F": {"energy, eV": 0.02, "form": "The guest is on a site of Mo, 0.03 Å from its centre. Empty site: Mo (4.1 Å from the guest)."}}, "hops": [{"from": "B", "to": "C", "in which": "an atom of Mo moves 2.82 Å", "top, eV": 2.47}, {"from": "C", "to": "D", "in which": "the guest moves 2.86 Å", "top, eV": 2.35}, {"from": "D", "to": "E", "in which": "an atom of Mo moves 2.82 Å", "top, eV": 2.56}, {"from": "E", "to": "F", "in which": "an atom of Mo moves 2.91 Å", "top, eV": 2.45}, {"from": "F", "to": "B", "in which": "an atom of Mo moves 2.91 Å", "top, eV": 2.42}]}, "run_times": ["r²SCAN relaxation of the perfect supercell, in our DFT code (144 atoms): 133 s on 16 vCPUs (AMD EPYC).", "r²SCAN single points at the full cutoff, on the fine mesh with a search for lower electronic states, and on the coarse mesh, in our DFT code, 8 runs (143 to 144 atoms): 575 to 1,064 s each on 32 vCPUs (AMD EPYC, AMD EPYC 9755).", "single points in PBEsol, RPBE, optB86b-vdW, in our DFT code, 3 runs (143 to 144 atoms): 348 to 395 s each on 8 vCPUs (AMD EPYC).", "relaxations of a reference crystal or molecule in each functional, in our DFT code, 8 runs (1 to 12 atoms): 5 to 66 s each on 8 vCPUs (AMD EPYC, Intel Xeon).", "a search for forms and paths with the learned potential PET-OMat-S 1.0, which only proposes structures (143 atoms): 2,050 s on 8 vCPUs (AMD EPYC).", "a stretch of the search for the lowest path, which is many r²SCAN relaxations and elastic bands, in our DFT code, 9 runs (143 atoms): 1,198 to 3,824 s each on 16 vCPUs (AMD EPYC, Intel Xeon).", "r²SCAN single points at the full cutoff, on the fine mesh with a search for lower electronic states, and on the coarse mesh, in our DFT code, 6 runs (143 atoms): 47 to 62 s each on one H100.", "single points in PBEsol, RPBE, optB86b-vdW, in our DFT code (143 atoms): 72 s on one H100.", "a search for single sites' forms with the learned potential PET-OMat-S 1.0, which only proposes structures, 2 runs (143 to 144 atoms): 96 to 343 s each on 4 vCPUs (AMD EPYC, Intel Xeon).", "r²SCAN relaxations of one site, in our DFT code, 2 runs (143 to 144 atoms): 263 to 1,645 s each on 8 vCPUs (AMD EPYC)."]}